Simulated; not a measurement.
{"formula": "K2LiCrSe4", "space_group": "Fddd", "property": "band gap", "method": {"name": "HSE06, without phonons or spin–orbit coupling", "program": "dft", "known_error": "In our tests on 44 magnetic insulators of 3d metals, HSE06 missed the measured gap, mostly an edge of absorption, by 0.7 eV on average, and was usually too wide."}, "notes": ["HSE06's band edges were sought on its k-mesh, at points where the ground state's bands lie at or near their edges, and where its own levels pointed to a narrower gap. So a place that symmetry doesn't fix is usually taken from those bands, and is only rough.", "HSE06 can open a false gap in a magnetic chalcogenide, pnictide or intermetallic compound of V, Cr, Fe, Co or Ni that is really a metal, or make a real gap far too wide: in one of our tests three times the measured one.", "Coordinates of k are in the reciprocal axes of the conventional cell.", "The remaining notes are on the crystal's structure and ground state.", "Without a U, r²SCAN+rVV10 can turn an insulating sulfide or selenide with moments into a metal, as r²SCAN did GaV₄S₈ in our tests, though most such metals had no gap in HSE06 either.", "r²SCAN+rVV10 can give a metal moments that are too large, or that the real one lacks, and can choose the wrong order."], "caution": "The crystal's structure or ground state is in some doubt; see the notes after the results.", "structure": {"origin_choice": 2, "cell": {"a": 5.997, "b": 12.708, "c": 22.832}, "sites": [["K", "16g", 0.125, 0.125, 0.4449], ["Li", "8a", 0.125, 0.125, 0.125], ["Cr", "8b", 0.125, 0.125, 0.625], ["Se", "32h", 0.0922, 0.2722, 0.9322]], "relaxed_in": "r²SCAN+rVV10", "starting_structure": "a calculated one, made by putting other elements into a structure from the Materials Project or the Crystallography Open Database and relaxing it with the learned potential PET-OMat"}, "values": {"band_gap_eV": 0.38, "gap_type": "direct", "valence_top_at": "near k = (0, 0, 0.89)", "conduction_bottom_at": "near k = (0, 0, 0.89)", "least_direct_gap_eV": 0.38}, "ground_state": {"method": "r²SCAN+rVV10", "program": "dft", "energy_above_hull_meV_per_atom": 115, "band_gap_eV": 0.0, "magnetic_order": "ferromagnetic", "kind_of_order_is_decided_in_this_method": false}, "notes_on_the_results": {"notes": ["Both edges belong to the majority spin.", "The remaining notes are on the crystal's structure and ground state.", "The magnetic order is undecided, since the lowest states are too close to rank with confidence."]}, "run_times": {"this_property": ["HSE06 single point with band energies, 2 runs (16 atoms, 75 k-points, spin-polarised): 2.5 min (bands at 7 k-points) and 2.6 min (bands at 4 k-points) on 32 vCPUs (Intel Xeon).", "PBEsol+U single point, 4 runs (16 atoms, 9 k-points, spin-polarised): 11 to 20 s each on 4 vCPUs (Intel Xeon), summing to 70 s.", "PBEsol+U search for the lowest filling of the orbitals (16 atoms, 9 k-points, spin-polarised, light settings): 52 s on 4 vCPUs (Intel Xeon).", "HSE06 single point (16 atoms, 75 k-points, spin-polarised): 68 s on 32 vCPUs (Intel Xeon).", "Together these used 3.4 vCPU-hours."]}}